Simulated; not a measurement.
{"formula": "CoIr3", "space_group": "C2/m", "property": "orbital make-up of the electronic states", "method": {"name": "r²SCAN, with Löwdin's projections of the states", "program": "our DFT code", "known_error": "In our tests on 61 crystals, our DFT code and VASP agreed within 0.05 eV on a centre and 1 point on a share nine times in ten, but another choice of orbitals often changes a share by 10 to 60% of itself, and typically moves a centre by 0.1 eV, or by 0.3 for an early metal's d and 0.7 for a metal's p."}, "notes": ["Our DFT code projects the states on free atoms' orbitals, made orthogonal by Löwdin's method, and our own script averages over energy, so counts and shares are approximate.", "A shell's centre is the mean energy of the middle 80% of its filled states, over all its element's atoms, and its marks are the means around their 10% and 90% points. Its count includes its share of the bonds, so a formally empty shell has one too.", "Energies are from the Fermi level, and states are counted down to −12 eV. A shell may have gaps between its marks, so its centre is a mean and needn't be a level. Weight in a distant band can pull a mark far out, and the centre too.", "Densities of states are of both spins, and are converged to about 5%, except beside narrow peaks and in dips. Those at the Fermi level are averaged over about 0.1 eV, so beside a steep edge they take in its tail.", "The rest of the states lies in shells that aren't named, such as most elements' outer s, or in no orbital, as between the atoms. Most metals' empty p shells aren't projected on, so their neighbours' counts and shares take in part of that weight.", "These states are calculated without spin–orbit coupling, which would split Ir 5d.", "The remaining notes are on the crystal's structure and ground state.", "r²SCAN puts the magnetic metals Cr, Fe and Co too low in energy beside many of their compounds, so one that has been made can seem unstable, most of all where that element is among its competing phases.", "r²SCAN can give a metal moments that are too large, or that the real one lacks, and can choose the wrong order."], "values": {"filled_shells": {"Co 3d": {"electrons_per_atom": 7.7, "centre_eV": -2.64, "lower_mark_eV": -5.1, "upper_mark_eV": -0.6}, "Ir 5d": {"electrons_per_atom": 7.9, "centre_eV": -3.85, "lower_mark_eV": -6.7, "upper_mark_eV": -0.9}}, "states_at_the_fermi_level_per_eV_per_atom": 0.8, "mean_states_per_eV_per_atom_in_ranges_from_the_fermi_level": {"−1.5 to 0 eV": 1.09, "−0.3 to 0 eV": 0.88, "0 to 0.3 eV": 0.79, "0 to 1.5 eV": 1.05}, "shares_at_the_fermi_level_percent": {"Ir 5d": 62, "Co 3d": 32, "the rest": 6}, "states_at_the_fermi_level_per_eV_per_atom_of_its_element": {"Co 3d": 1.02, "Ir 5d": 0.66}}, "structure": {"cell": {"a": 8.836, "b": 2.693, "c": 4.62, "beta": 100.29}, "sites": [["Co", "2a", 0, 0, 0], ["Ir", "2d", 0, 0.5, 0.5], ["Ir", "4i", 0.2507, 0, 0.7532]], "relaxed_in": "r²SCAN", "starting_structure": "a calculated one from the Alexandria database"}, "ground_state": {"method": "r²SCAN", "program": "our DFT code", "energy_above_hull_meV_per_atom": 4, "magnetic_order": "antiferromagnetic"}, "notes_on_the_results": {"notes": ["Within 1.5 eV of the Fermi level the density of states, per eV and atom and averaged over about 0.1 eV, is highest (1.31) at +1.05 eV. Within 1.5 eV of the Fermi level it is lowest (0.70) at the upper end of that range."]}, "run_times": {"this_property": ["Our DFT code, r²SCAN single point with density of states (16 atoms, 208 k-points, 1,536-point k-mesh for the density of states, spin-polarised): 97 s on 16 vCPUs (AMD EPYC)."]}}